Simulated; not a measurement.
{"formula": "PbHg3F8", "space_group": "Pm-3m", "property": "electric field gradients and quadrupole couplings", "method": {"name": "r²SCAN", "program": "dft", "known_error": "These runs use's own PAW data, which differ from the ground state's."}, "notes": ["The gradients are for atoms at rest. Vzz is the tensor's principal value of largest size. A coupling is the size of eQVzz/h, for the isotope's tabulated quadrupole moment Q (Stone, IAEA, INDC(NDS)-0833, 2021).", "Spin–orbit coupling is left out, which can move the gradients at and beside Pb and Hg. In our tests it moved some heavy elements' by next to nothing, and Bi's in Bi₂Se₃ by over half.", "We haven't compared a gradient at Hg with measurement, so the known error doesn't cover it.", "The remaining notes are on the crystal's structure and ground state.", "Without spin–orbit coupling, the gap in r²SCAN of a halide of Tl or Pb is typically about 10% too narrow."], "values": {"sites": {"Pb": {"Vzz_1e21_V_per_m2": 0.0}, "Hg": {"Vzz_1e21_V_per_m2": -1.57, "asymmetry": 0.0, "Vzz_axis": "along ⟨100⟩", "isotope": "201Hg", "quadrupole_coupling_size_MHz": 14.6, "highest_NQR_line_MHz": 7.32}, "F": {"Vzz_1e21_V_per_m2": -2.54, "asymmetry": 0.0}}}, "structure": {"cell": {"a": 5.631}, "sites": [["Pb", "1a", 0, 0, 0], ["Hg", "3c", 0, 0.5, 0.5], ["F", "8g", 0.2556, 0.2556, 0.2556]], "relaxed_in": "r²SCAN", "starting_structure": "a guess, made by putting other elements into another crystal's structure, and relaxing or resizing it with learned potentials"}, "ground_state": {"method": "r²SCAN", "program": "dft", "energy_above_hull_meV_per_atom": 1, "magnetic_order": "none"}, "notes_on_the_results": {"notes": ["Among the atoms of Hg, Vzz lies along 3 different directions."]}, "run_times": {"this_property": ["r²SCAN single point with electric field gradients (12 atoms, 256 k-points): 8 s on 4 vCPUs (Intel Xeon)."]}}